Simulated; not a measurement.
{"material": "amorphous Si₁₅Ge₆Se₅₄Te₂₅", "family": "infrared chalcogenide glasses", "design": {"base": "Se", "second": "Ge", "second_percent": 6, "third": "Si", "third_percent": 15, "fourth": "Te", "fourth_percent": 25}, "nominal_atomic_percent": {"Ge": 6.0, "Se": 54.0, "Si": 15.0, "Te": 25.0}, "method": "One cell of this glass, which learned potentials quenched from the melt and DFT then relaxed. One cell's values scatter about the glass's. The melts were cooled under a load, which was chosen to bring six trial glasses near their measured densities. So fast a quench leaves more disorder than a real glass has, and the composition may really crystallise or unmix. VASP then calculated the cells in r²SCAN+rVV10 at one k-point, without spin. A cell counts as relaxed if no force is over 0.15 eV/Å. A learned potential proposes how the ions follow a strain or a field, and directions in which it slides are pinned. That can leave one cell's modulus a fifth too high. The moduli are Voigt's averages, an upper bound. Neighbours are counted within 0.4 Å of the sum of their covalent radii but not across four-membered rings, and their means are over the atoms. The mean bond length averages each kind of bond's median. The formation energy is from the elements' crystals and molecules, whose runs had their own cutoff and k-meshes, with no correction. The electrons' responses are plain r²SCAN's. The spectrum is of independent electrons on a finer mesh, with the empty bands raised by HSE06's shift. Tauc's line is fitted where α is 100,000 to 400,000 per cm. The index is at 1550 nm, from that spectrum alone. The index leaves out the defects' absorption, below the Tauc gap or under 0.25 eV in r²SCAN. A nearly gapless cell's index can be a fifth from the others'.", "check_against_measurements": {"summary": "Against measurements on chalcogenide films and glasses, this method's mean error, and its root-mean-square error in a change, were: density 3% low and 4% (32 cases, and 1 with no value); Young's modulus 14% low and 20% (32 cases); index 7% high and 11% (18 cases); dielectric constant κ 4% high and 24% (8 cases, and 2 with no value); Tauc gap 22% low and 29% (27 cases). Over amorphous materials of all sorts, they were 1% high and 2% for 50 bond lengths, and 1% high and 13% for 53 coordination numbers. Between like materials the Tauc gap did no better than predicting no change. There were too few cases to judge dielectric constant κ. No formation energy or thermal conductivity was compared.", "properties": {"density": {"bar": "met", "least_change_taken_as_resolved": "10%"}, "Young's modulus": {"bar": "missed, with an error in a change of 20%, against a bar of 13% and 44% for predicting no change", "least_change_taken_as_resolved": "22%"}, "refractive index": {"bar": "missed, with an error in a change of 11%, against a bar of 3.5% and 22% for predicting no change", "least_change_taken_as_resolved": "13%"}, "mean bond length": {"bar": "missed, with an error in a change of 2.7% among films, against a bar of 2% and 22% for predicting no change", "least_change_taken_as_resolved": "4%"}, "mean coordination number": {"bar": "missed, with an error in a change of 13% (15% among films), against a bar of 10% and 69% for predicting no change", "least_change_taken_as_resolved": "17%"}}, "failed": {"Tauc gap, between like materials": "an error in a change of 29%, against a bar of 9% and 24% for predicting no change"}}, "atoms_in_the_cell": {"Ge": 6, "Se": 54, "Si": 15, "Te": 25}, "density_g_per_cm3": 4.148, "youngs_modulus_gpa": 13.585, "mean_coordination": 2.44, "mean_bond_length_angstrom": 2.423, "formation_energy_ev_per_atom": -0.174, "bulk_modulus_gpa": 10.868, "shear_modulus_gpa": 5.259, "failures": [], "structure_from_the_learned_potential": {"cubic_cell_side_angstrom": 14.736, "positions_angstrom": {"Ge": [[5.534, 8.06, 4.788], [8.69, 9.055, 11.633], [2.928, 7.419, 0.672], [9.255, 6.393, 10.354], [9.333, 0.334, 8.014], [4.114, 10.941, 12.399]], "Se": [[9.854, 10.675, 6.783], [0.585, 2.83, 13.046], [7.402, 7.054, 11.68], [12.129, 4.497, 1.43], [4.97, 11.384, 14.583], [1.772, 6.251, 13.711], [6.519, 6.167, 3.808], [13.815, 11.088, 6.703], [3.727, 4.289, 5.96], [1.935, 2.823, 9.326], [1.403, 13.843, 5.742], [7.61, 12.474, 4.395], [11.998, 2.32, 7.881], [1.733, 10.18, 4.596], [10.303, 14.281, 5.971], [4.969, 3.797, 1.345], [4.516, 5.578, 9.45], [2.149, 12.107, 11.732], [3.872, 8.633, 11.915], [3.649, 7.769, 6.208], [10.706, 2.167, 4.05], [14.523, 5.25, 6.92], [4.747, 0.574, 6.439], [5.281, 7.407, 0.435], [0.23, 12.448, 2.391], [2.122, 9.88, 8.49], [10.803, 8.066, 11.143], [8.467, 6.796, 8.203], [13.391, 9.299, 2.336], [0.122, 8.822, 11.521], [3.159, 1.858, 3.568], [5.98, 11.76, 11.23], [14.266, 1.656, 1.765], [2.818, 6.434, 2.806], [7.236, 9.047, 6.083], [7.465, 2.307, 13.142], [6.93, 2.745, 4.554], [10.473, 11.28, 8.992], [10.273, 1.381, 0.438], [3.978, 3.793, 12.482], [4.712, 11.596, 6.617], [7.567, 13.458, 8.113], [4.672, 0.196, 13.416], [8.19, 13.459, 13.899], [8.27, 2.418, 7.734], [6.771, 0.613, 1.83], [8.517, 4.148, 1.475], [10.053, 4.154, 10.518], [5.439, 1.807, 9.976], [5.268, 9.841, 3.226], [1.89, 9.539, 0.226], [3.847, 13.063, 3.309], [8.42, 10.053, 13.772], [8.344, 10.708, 9.959]], "Si": [[4.984, 5.935, 2.156], [3.11, 9.968, 6.463], [3.3, 14.697, 4.806], [6.203, 10.807, 5.054], [6.762, 0.467, 14.288], [1.802, 12.364, 4.046], [3.923, 3.511, 10.209], [10.454, 3.021, 2.041], [6.872, 11.698, 13.344], [5.39, 2.021, 12.251], [4.716, 2.45, 5.119], [6.822, 2.841, 2.276], [1.838, 8.397, 12.947], [8.776, 12.666, 6.347], [10.143, 3.607, 8.261]], "Te": [[2.508, 12.39, 9.214], [11.843, 13.237, 13.64], [2.177, 0.558, 10.597], [12.847, 13.122, 8.006], [11.118, 0.587, 9.86], [12.639, 3.851, 5.423], [12.792, 3.02, 13.194], [10.116, 7.505, 1.33], [12.379, 9.334, 0.054], [10.387, 5.617, 6.801], [13.558, 12.286, 10.544], [1.122, 14.477, 1.133], [1.266, 3.181, 0.764], [12.86, 8.974, 7.865], [13.961, 11.547, 13.836], [14.378, 14.735, 11.642], [11.512, 14.179, 1.54], [11.54, 6.113, 3.355], [5.786, 5.07, 7.312], [12.639, 5.708, 12.828], [11.714, 10.351, 4.057], [14.37, 7.548, 5.995], [9.356, 9.71, 2.719], [13.199, 5.537, 10.106], [0.902, 6.81, 10.096]]}}, "structure_relaxed_by_dft": {"cubic_cell_side_angstrom": 14.929, "positions_angstrom": {"Ge": [[5.646, 8.13, 4.902], [8.821, 9.196, 11.714], [3.012, 7.561, 0.675], [9.334, 6.486, 10.497], [9.44, 0.414, 7.981], [4.196, 11.053, 12.55]], "Se": [[10.061, 10.867, 6.816], [0.535, 2.849, 13.205], [7.564, 7.159, 11.927], [12.235, 4.665, 1.535], [5.135, 11.499, 14.712], [1.801, 6.384, 13.924], [6.578, 6.222, 3.89], [14.22, 11.375, 6.74], [3.728, 4.282, 5.891], [1.987, 2.653, 9.476], [1.482, 13.992, 5.765], [7.684, 12.591, 4.533], [12.133, 2.477, 8.088], [1.893, 10.25, 4.813], [10.371, 14.522, 5.918], [5.046, 3.868, 1.424], [4.374, 5.52, 9.487], [2.187, 12.206, 11.939], [3.915, 8.741, 12.065], [3.835, 7.844, 6.438], [10.862, 2.432, 4.242], [14.646, 5.419, 7.225], [4.782, 0.624, 6.539], [5.38, 7.49, 0.479], [0.476, 12.418, 2.42], [2.191, 9.936, 8.659], [10.922, 8.196, 11.149], [8.393, 6.743, 8.386], [13.347, 9.466, 2.297], [0.124, 8.993, 11.748], [3.309, 1.731, 3.517], [6.047, 11.868, 11.328], [14.57, 1.522, 1.816], [2.887, 6.544, 2.814], [7.414, 9.094, 6.157], [7.502, 2.38, 13.378], [6.989, 2.737, 4.603], [10.554, 11.35, 9.07], [10.432, 1.443, 0.629], [3.958, 3.781, 12.657], [4.893, 11.648, 6.859], [7.754, 13.683, 8.205], [4.739, 0.212, 13.616], [8.259, 13.689, 14.001], [8.383, 2.515, 7.85], [6.878, 0.656, 1.838], [8.607, 4.234, 1.588], [10.184, 4.257, 10.671], [5.554, 1.862, 10.188], [5.357, 9.947, 3.382], [2.001, 9.694, 0.201], [4.037, 13.119, 3.501], [8.664, 10.309, 13.81], [8.413, 10.833, 10.01]], "Si": [[5.058, 6.028, 2.21], [3.272, 10.04, 6.688], [3.411, 14.835, 4.876], [6.333, 10.879, 5.224], [6.834, 0.498, 14.483], [1.967, 12.429, 4.16], [3.923, 3.46, 10.375], [10.586, 3.148, 2.119], [7.005, 11.864, 13.431], [5.437, 2.06, 12.465], [4.757, 2.431, 5.122], [6.907, 2.885, 2.324], [1.883, 8.52, 13.124], [8.937, 12.836, 6.43], [10.237, 3.751, 8.409]], "Te": [[2.461, 12.488, 9.409], [11.854, 13.351, 14.023], [2.254, 0.42, 10.802], [13.0, 13.244, 8.012], [11.35, 0.621, 9.752], [12.575, 4.154, 5.333], [12.96, 3.024, 13.503], [10.066, 7.73, 1.299], [12.757, 9.398, 14.759], [10.418, 5.748, 6.901], [13.656, 12.542, 10.642], [1.272, 14.52, 1.225], [1.302, 3.054, 0.755], [13.203, 9.162, 7.586], [14.078, 11.772, 14.082], [14.562, 0.0, 11.73], [11.4, 14.167, 1.722], [11.524, 6.33, 3.372], [5.71, 4.935, 7.417], [12.691, 5.715, 13.085], [11.814, 11.233, 3.222], [14.646, 7.486, 5.911], [9.35, 9.871, 2.748], [13.26, 5.626, 10.376], [0.74, 6.971, 10.261]]}}, "run_times": ["melt and quench on a learned NEP in LAMMPS, and an anneal on PET-MAD-S 1.6, 6 runs (100 atoms): 1,095 to 1,181 s each on 4 vCPUs (AMD EPYC).", "r²SCAN+rVV10 relaxation in VASP, 6 runs (100 atoms): 438 to 1,937 s each on 16 vCPUs (AMD EPYC, Intel Xeon).", "r²SCAN response to a field in VASP, 3 runs (100 atoms): 1,223 to 3,014 s each on 16 vCPUs (AMD EPYC, Intel Xeon).", "r²SCAN+rVV10 force constants in VASP, 3 runs (100 atoms): 617 to 791 s each on 16 vCPUs (AMD EPYC, Intel Xeon).", "r²SCAN+rVV10 elastic constants in VASP, 6 runs (100 atoms): 913 to 1,259 s each on 16 vCPUs (AMD EPYC, Intel Xeon).", "HSE06 levels in VASP, 4 runs (100 atoms): 182 to 237 s each on 16 vCPUs (AMD EPYC, Intel Xeon).", "r²SCAN optical spectrum in VASP, 4 runs (100 atoms): 420 to 2,077 s each on 16 vCPUs (AMD EPYC, Intel Xeon).", "r²SCAN response to a field in VASP, with no result: 4,688 s on 16 vCPUs (AMD EPYC)."]}